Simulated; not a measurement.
{"material": "amorphous Ga₀.₆In₀.₄O₁.₅ on GaN", "family": "amorphous insulators on GaN and silicon carbide", "design": {"channel": "GaN", "host": "Ga", "guest": "In", "share": 0.4, "nitrogen": 0}, "what": "one periodic stack of amorphous Ga₀.₆In₀.₄O₁.₅ and GaN(0001), with two interfaces", "formula": "Ga150In20H18N120O84", "method": "Quenched from the melt with the learned potential PET-MAD, and partly relaxed in r²SCAN with the channel's inner planes held. The barriers use this stack's line-up, HSE06 edges for the channel, and dielectric-dependent PBE0 edges for the vibrating glass. The channel is two mirrored halves, whose backs are capped with hydrogen and face each other across a gap.", "check_against_measurements": {"summary": "Barriers for holes were compared with 18 photoemission values from three groups, mostly of simple oxides on GaN. A change of insulator within one group's values was 0.63 eV off, against 1.03 eV for predicting no change, but among the metal oxides alone it was hardly better than predicting no change. Barriers for electrons failed the same check (1.6 eV off, no better than no change), and oxynitrides, the interface's own dipole and the other properties are unchecked.", "properties": {"barrier for holes": {"bar": "missed, with an error in a change of 0.63 eV, where 0.5 was allowed and predicting no change gives 1.03", "least_change_taken_as_resolved": "0.65 eV"}}, "failed": {"barrier for electrons": "an error in a change of 1.63 eV, against a bar of 0.50 and 1.60 for predicting no change"}}, "known_limit": "Against 12 measured cases on GaN and SiC, ten of this method's conduction edges were within about 0.8 eV, as often high as low. MgO's was about 3 eV too low, and that of an oxide of Al and Ti 1.5 eV too high. So a change in the barrier for electrons between insulators was no better than predicting none.", "caveats": ["By our own rule, a cell is partly crystallised if its cations' strongest Bragg peak is over half a perfect crystal's. Glassy ones have 0.15 to 0.4 of it, and some lie between.", "The hybrid's gaps of these glasses can miss those of real films by about 2 eV either way. Silica's is 9.9 eV against a measured 8.9 (Afanas'ev and Stesmans, 2000), and MgO's barriers on GaN are 2.3 eV for holes and 0.1 for electrons, against a measured 1.2 and 2.8 (Supardan and colleagues, 2019)."], "against_photoemission": "This very pair wasn't compared. In the check's Ga₂O₃ on GaN, the insulator's conduction edge over the channel's valence edge is 0.38 eV below one group's measured value, and the barrier for holes is within 0.1 eV of one group's measured value. This design may miss by another amount.", "quench_ps": 13.8, "partly_crystallised": false, "strongest_bragg_peak_of_the_cations": 0.186, "barriers_ev": {"electrons": -0.911, "holes": 1.384}, "r2scan_gap_at_one_k_point_ev": 1.591, "largest_force_left_ev_angstrom": 0.643, "structure_from_learned_potential": {"lattice_angstrom": [[9.567, 5.524, 0.0], [-9.567, 5.524, 0.0], [0.0, 0.0, 46.774]], "sites_fractional": [["Ga", 0.999, 0.4958, 0.5998], ["Ga", 0.1703, 0.8321, 0.5995], ["Ga", 0.0069, 0.9965, 0.5997], ["Ga", 0.1656, 0.3315, 0.602], ["Ga", 0.3346, 0.6632, 0.5993], ["Ga", 0.3376, 0.1664, 0.5997], ["Ga", 0.4992, 0.4936, 0.5981], ["Ga", 0.6679, 0.8262, 0.5994], ["Ga", 0.502, 0.9972, 0.6004], ["Ga", 0.6685, 0.3287, 0.6009], ["Ga", 0.8407, 0.6645, 0.6016], ["Ga", 0.835, 0.1629, 0.5986], ["N", 0.1674, 0.6645, 0.5864], ["N", 0.3363, 0.999, 0.5863], ["N", 0.1706, 0.1674, 0.587], ["N", 0.3308, 0.4953, 0.5859], ["N", 0.5024, 0.8311, 0.5863], ["N", 0.5031, 0.3288, 0.5856], ["N", 0.6706, 0.6608, 0.5863], ["N", 0.837, 0.9953, 0.5867], ["N", 0.6679, 0.1623, 0.586], ["N", 0.833, 0.4947, 0.5864], ["N", 0.0048, 0.8317, 0.5854], ["N", 0.0009, 0.3297, 0.5858], ["Ga", 0.1665, 0.6664, 0.5446], ["Ga", 0.3337, 0.9999, 0.5446], ["Ga", 0.1673, 0.1673, 0.545], ["Ga", 0.3323, 0.4989, 0.5445], ["Ga", 0.5004, 0.8334, 0.5446], ["Ga", 0.5007, 0.3324, 0.5443], ["Ga", 0.6679, 0.6659, 0.5447], ["Ga", 0.834, 0.9993, 0.5447], ["Ga", 0.6666, 0.1665, 0.5446], ["Ga", 0.833, 0.4993, 0.5449], ["Ga", 0.0003, 0.8328, 0.5443], ["Ga", 0.0006, 0.3331, 0.5445], ["N", 0.0, 0.5, 0.5307], ["N", 0.1667, 0.8333, 0.5307], ["N", 0.0, 0.0, 0.5307], ["N", 0.1667, 0.3333, 0.5307], ["N", 0.3333, 0.6667, 0.5307], ["N", 0.3333, 0.1667, 0.5307], ["N", 0.5, 0.5, 0.5307], ["N", 0.6667, 0.8333, 0.5307], ["N", 0.5, 0.0, 0.5307], ["N", 0.6667, 0.3333, 0.5307], ["N", 0.8333, 0.6667, 0.5307], ["N", 0.8333, 0.1667, 0.5307], ["Ga", 0.0, 0.5, 0.4888], ["Ga", 0.1667, 0.8333, 0.4888], ["Ga", 0.0, 0.0, 0.4888], ["Ga", 0.1667, 0.3333, 0.4888], ["Ga", 0.3333, 0.6667, 0.4888], ["Ga", 0.3333, 0.1667, 0.4888], ["Ga", 0.5, 0.5, 0.4888], ["Ga", 0.6667, 0.8333, 0.4888], ["Ga", 0.5, 0.0, 0.4888], ["Ga", 0.6667, 0.3333, 0.4888], ["Ga", 0.8333, 0.6667, 0.4888], ["Ga", 0.8333, 0.1667, 0.4888], ["N", 0.1667, 0.6667, 0.4751], ["N", 0.3333, 1.0, 0.4751], ["N", 0.1667, 0.1667, 0.4751], ["N", 0.3333, 0.5, 0.4751], ["N", 0.5, 0.8333, 0.4751], ["N", 0.5, 0.3333, 0.4751], ["N", 0.6667, 0.6667, 0.4751], ["N", 0.8333, 1.0, 0.4751], ["N", 0.6667, 0.1667, 0.4751], ["N", 0.8333, 0.5, 0.4751], ["N", 0.0, 0.8333, 0.4751], ["N", 1.0, 0.3333, 0.4751], ["Ga", 0.1667, 0.6667, 0.4333], ["Ga", 0.3333, 1.0, 0.4333], ["Ga", 0.1667, 0.1667, 0.4333], ["Ga", 0.3333, 0.5, 0.4333], ["Ga", 0.5, 0.8333, 0.4333], ["Ga", 0.5, 0.3333, 0.4333], ["Ga", 0.6667, 0.6667, 0.4333], ["Ga", 0.8333, 1.0, 0.4333], ["Ga", 0.6667, 0.1667, 0.4333], ["Ga", 0.8333, 0.5, 0.4333], ["Ga", 0.0, 0.8333, 0.4333], ["Ga", 1.0, 0.3333, 0.4333], ["N", 0.0, 0.5, 0.4196], ["N", 0.1667, 0.8333, 0.4196], ["N", 0.0, 0.0, 0.4196], ["N", 0.1667, 0.3333, 0.4196], ["N", 0.3333, 0.6667, 0.4196], ["N", 0.3333, 0.1667, 0.4196], ["N", 0.5, 0.5, 0.4196], ["N", 0.6667, 0.8333, 0.4196], ["N", 0.5, 0.0, 0.4196], ["N", 0.6667, 0.3333, 0.4196], ["N", 0.8333, 0.6667, 0.4196], ["N", 0.8333, 0.1667, 0.4196], ["Ga", 0.0, 0.5, 0.3778], ["Ga", 0.1667, 0.8333, 0.3778], ["Ga", 0.0, 0.0, 0.3778], ["Ga", 0.1667, 0.3333, 0.3778], ["Ga", 0.3333, 0.6667, 0.3778], ["Ga", 0.3333, 0.1667, 0.3778], ["Ga", 0.5, 0.5, 0.3778], ["Ga", 0.6667, 0.8333, 0.3778], ["Ga", 0.5, 0.0, 0.3778], ["Ga", 0.6667, 0.3333, 0.3778], ["Ga", 0.8333, 0.6667, 0.3778], ["Ga", 0.8333, 0.1667, 0.3778], ["N", 0.1667, 0.6667, 0.3641], ["N", 0.3333, 1.0, 0.3641], ["N", 0.1667, 0.1667, 0.3641], ["N", 0.3333, 0.5, 0.3641], ["N", 0.5, 0.8333, 0.3641], ["N", 0.5, 0.3333, 0.3641], ["N", 0.6667, 0.6667, 0.3641], ["N", 0.8333, 1.0, 0.3641], ["N", 0.6667, 0.1667, 0.3641], ["N", 0.8333, 0.5, 0.3641], ["N", 0.0, 0.8333, 0.3641], ["N", 1.0, 0.3333, 0.3641], ["H", 0.3333, 1.0, 0.3423], ["H", 0.1667, 0.1667, 0.3423], ["H", 0.3333, 0.5, 0.3423], ["H", 0.5, 0.8333, 0.3423], ["H", 0.6667, 0.6667, 0.3423], ["H", 0.6667, 0.1667, 0.3423], ["H", 0.8333, 0.5, 0.3423], ["H", 0.0, 0.8333, 0.3423], ["H", 1.0, 0.3333, 0.3423], ["Ga", 0.0099, 0.4922, 0.0004], ["Ga", 0.1623, 0.8295, 0.0014], ["Ga", 0.9937, 0.9977, 0.9994], ["Ga", 0.1566, 0.343, 0.0003], ["Ga", 0.3325, 0.6705, 0.9986], ["Ga", 0.3272, 0.165, 0.001], ["Ga", 0.4971, 0.4961, 0.0009], ["Ga", 0.6599, 0.8286, 0.9993], ["Ga", 0.4965, 0.9991, 0.0005], ["Ga", 0.6619, 0.3292, 0.9977], ["Ga", 0.8347, 0.6672, 0.9991], ["Ga", 0.8263, 0.158, 0.9987], ["N", 0.1661, 0.663, 0.0147], ["N", 0.3294, 0.0, 0.0141], ["N", 0.161, 0.1718, 0.0125], ["N", 0.332, 0.5012, 0.0128], ["N", 0.4971, 0.8316, 0.0142], ["N", 0.4983, 0.3302, 0.0137], ["N", 0.6652, 0.6633, 0.0134], ["N", 0.8259, 0.9934, 0.0133], ["N", 0.6654, 0.1677, 0.0132], ["N", 0.8366, 0.4967, 0.0103], ["N", 0.9962, 0.8334, 0.0142], ["N", 0.9863, 0.3202, 0.016], ["Ga", 0.1671, 0.6661, 0.0557], ["Ga", 0.3333, 0.0, 0.0555], ["Ga", 0.1654, 0.1674, 0.0549], ["Ga", 0.3332, 0.5006, 0.055], ["Ga", 0.4997, 0.8329, 0.0553], ["Ga", 0.5004, 0.3328, 0.0554], ["Ga", 0.6671, 0.667, 0.0551], ["Ga", 0.8323, 0.9994, 0.055], ["Ga", 0.6673, 0.1673, 0.0548], ["Ga", 0.8339, 0.4992, 0.0541], ["Ga", 0.9994, 0.8335, 0.0555], ["Ga", 0.998, 0.3312, 0.0564], ["N", 0.0, 0.5, 0.0692], ["N", 0.1667, 0.8333, 0.0692], ["N", 0.0, 0.0, 0.0692], ["N", 0.1667, 0.3333, 0.0692], ["N", 0.3333, 0.6667, 0.0692], ["N", 0.3333, 0.1667, 0.0692], ["N", 0.5, 0.5, 0.0692], ["N", 0.6667, 0.8333, 0.0692], ["N", 0.5, 0.0, 0.0692], ["N", 0.6667, 0.3333, 0.0692], ["N", 0.8333, 0.6667, 0.0692], ["N", 0.8333, 0.1667, 0.0692], ["Ga", 0.0, 0.5, 0.1111], ["Ga", 0.1667, 0.8333, 0.1111], ["Ga", 0.0, 0.0, 0.1111], ["Ga", 0.1667, 0.3333, 0.1111], ["Ga", 0.3333, 0.6667, 0.1111], ["Ga", 0.3333, 0.1667, 0.1111], ["Ga", 0.5, 0.5, 0.1111], ["Ga", 0.6667, 0.8333, 0.1111], ["Ga", 0.5, 0.0, 0.1111], ["Ga", 0.6667, 0.3333, 0.1111], ["Ga", 0.8333, 0.6667, 0.1111], ["Ga", 0.8333, 0.1667, 0.1111], ["N", 0.1667, 0.6667, 0.1247], ["N", 0.3333, 1.0, 0.1247], ["N", 0.1667, 0.1667, 0.1247], ["N", 0.3333, 0.5, 0.1247], ["N", 0.5, 0.8333, 0.1247], ["N", 0.5, 0.3333, 0.1247], ["N", 0.6667, 0.6667, 0.1247], ["N", 0.8333, 1.0, 0.1247], ["N", 0.6667, 0.1667, 0.1247], ["N", 0.8333, 0.5, 0.1247], ["N", 0.0, 0.8333, 0.1247], ["N", 1.0, 0.3333, 0.1247], ["Ga", 0.1667, 0.6667, 0.1666], ["Ga", 0.3333, 1.0, 0.1666], ["Ga", 0.1667, 0.1667, 0.1666], ["Ga", 0.3333, 0.5, 0.1666], ["Ga", 0.5, 0.8333, 0.1666], ["Ga", 0.5, 0.3333, 0.1666], ["Ga", 0.6667, 0.6667, 0.1666], ["Ga", 0.8333, 1.0, 0.1666], ["Ga", 0.6667, 0.1667, 0.1666], ["Ga", 0.8333, 0.5, 0.1666], ["Ga", 0.0, 0.8333, 0.1666], ["Ga", 1.0, 0.3333, 0.1666], ["N", 0.0, 0.5, 0.1803], ["N", 0.1667, 0.8333, 0.1803], ["N", 0.0, 0.0, 0.1803], ["N", 0.1667, 0.3333, 0.1803], ["N", 0.3333, 0.6667, 0.1803], ["N", 0.3333, 0.1667, 0.1803], ["N", 0.5, 0.5, 0.1803], ["N", 0.6667, 0.8333, 0.1803], ["N", 0.5, 0.0, 0.1803], ["N", 0.6667, 0.3333, 0.1803], ["N", 0.8333, 0.6667, 0.1803], ["N", 0.8333, 0.1667, 0.1803], ["Ga", 0.0, 0.5, 0.2221], ["Ga", 0.1667, 0.8333, 0.2221], ["Ga", 0.0, 0.0, 0.2221], ["Ga", 0.1667, 0.3333, 0.2221], ["Ga", 0.3333, 0.6667, 0.2221], ["Ga", 0.3333, 0.1667, 0.2221], ["Ga", 0.5, 0.5, 0.2221], ["Ga", 0.6667, 0.8333, 0.2221], ["Ga", 0.5, 0.0, 0.2221], ["Ga", 0.6667, 0.3333, 0.2221], ["Ga", 0.8333, 0.6667, 0.2221], ["Ga", 0.8333, 0.1667, 0.2221], ["N", 0.1667, 0.6667, 0.2358], ["N", 0.3333, 1.0, 0.2358], ["N", 0.1667, 0.1667, 0.2358], ["N", 0.3333, 0.5, 0.2358], ["N", 0.5, 0.8333, 0.2358], ["N", 0.5, 0.3333, 0.2358], ["N", 0.6667, 0.6667, 0.2358], ["N", 0.8333, 1.0, 0.2358], ["N", 0.6667, 0.1667, 0.2358], ["N", 0.8333, 0.5, 0.2358], ["N", 0.0, 0.8333, 0.2358], ["N", 1.0, 0.3333, 0.2358], ["H", 0.3333, 1.0, 0.2576], ["H", 0.1667, 0.1667, 0.2576], ["H", 0.3333, 0.5, 0.2576], ["H", 0.5, 0.8333, 0.2576], ["H", 0.6667, 0.6667, 0.2576], ["H", 0.6667, 0.1667, 0.2576], ["H", 0.8333, 0.5, 0.2576], ["H", 0.0, 0.8333, 0.2576], ["H", 1.0, 0.3333, 0.2576], ["In", 0.1768, 0.6496, 0.6615], ["O", 0.7447, 0.5654, 0.8461], ["In", 0.6927, 0.193, 0.9322], ["O", 0.0073, 0.2978, 0.788], ["In", 0.0149, 0.7422, 0.9336], ["Ga", 0.754, 0.6763, 0.7063], ["O", 0.9965, 0.1201, 0.6877], ["O", 0.8306, 0.1566, 0.6387], ["O", 0.2382, 0.5681, 0.8014], ["O", 0.3421, 0.1645, 0.6403], ["O", 0.9501, 0.121, 0.7482], ["O", 0.6726, 0.0272, 0.8522], ["O", 0.7705, 0.2701, 0.743], ["In", 0.2619, 0.5726, 0.7245], ["O", 0.5326, 0.1559, 0.6865], ["O", 0.5098, 0.3417, 0.8414], ["Ga", 0.6532, 0.4403, 0.7535], ["O", 0.1325, 0.7739, 0.8613], ["O", 0.5699, 0.6612, 0.8104], ["Ga", 0.3343, 0.2382, 0.8214], ["O", 0.6121, 0.5934, 0.9087], ["Ga", 0.6613, 0.6594, 0.9449], ["O", 0.0945, 0.6061, 0.9177], ["Ga", 0.5569, 0.5348, 0.8391], ["O", 0.9948, 0.5721, 0.806], ["In", 0.6608, 0.8722, 0.822], ["O", 0.6149, 0.0068, 0.7906], ["O", 0.802, 0.5576, 0.7276], ["In", 0.1995, 0.9751, 0.8732], ["O", 0.4799, 0.7639, 0.9046], ["O", 0.6359, 0.8027, 0.9596], ["O", 0.5224, 0.0052, 0.9626], ["In", 0.0077, 0.9824, 0.8204], ["O", 0.8788, 0.6858, 0.8988], ["O", 0.5829, 0.0075, 0.912], ["O", 0.3936, 0.1352, 0.7992], ["O", 0.2246, 0.1596, 0.8543], ["O", 0.7471, 0.2804, 0.8256], ["O", 0.801, 0.9317, 0.9074], ["O", 0.0894, 0.7222, 0.6921], ["O", 0.4269, 0.7064, 0.6958], ["O", 0.7166, 0.8114, 0.7241], ["O", 0.3782, 0.877, 0.8061], ["Ga", 0.1582, 0.0752, 0.9401], ["Ga", 0.3756, 0.3097, 0.7313], ["O", 0.5118, 0.4904, 0.9612], ["O", 0.0915, 0.8658, 0.7967], ["Ga", 0.585, 0.8631, 0.7117], ["O", 0.1603, 0.1414, 0.7966], ["O", 0.8946, 0.6688, 0.6382], ["Ga", 0.2034, 0.5516, 0.9387], ["O", 0.0942, 0.1743, 0.919], ["In", 0.4162, 0.5574, 0.7789], ["Ga", 0.6399, 0.9182, 0.8866], ["In", 0.8333, 0.9755, 0.6604], ["O", 0.9229, 0.4782, 0.8655], ["Ga", 0.8282, 0.8116, 0.8828], ["In", 0.212, 0.2957, 0.886], ["O", 0.3504, 0.6954, 0.9589], ["Ga", 0.4506, 0.5913, 0.8978], ["O", 0.5246, 0.2656, 0.7396], ["Ga", 0.4959, 0.254, 0.8769], ["O", 0.4013, 0.4967, 0.8631], ["O", 0.6807, 0.9969, 0.6838], ["O", 0.4075, 0.7158, 0.7545], ["O", 0.2375, 0.6137, 0.8558], ["Ga", 0.4348, 0.8895, 0.7676], ["Ga", 0.5969, 0.1608, 0.7241], ["In", 0.9385, 0.9737, 0.7219], ["Ga", 0.1193, 0.2303, 0.7664], ["O", 0.3566, 0.3135, 0.6922], ["O", 0.611, 0.5594, 0.6842], ["Ga", 0.4774, 0.3267, 0.9422], ["O", 0.0631, 0.5633, 0.749], ["O", 0.0224, 0.483, 0.6382], ["In", 0.5005, 0.64, 0.6602], ["Ga", 0.3584, 0.021, 0.6591], ["O", 0.3412, 0.6608, 0.6387], ["Ga", 0.5043, 0.8574, 0.9408], ["O", 0.2867, 0.9184, 0.75], ["O", 0.8946, 0.8284, 0.6858], ["O", 0.6688, 0.3336, 0.8949], ["O", 0.1478, 0.9435, 0.9154], ["O", 0.3942, 0.275, 0.9063], ["In", 0.8096, 0.1397, 0.7743], ["Ga", 0.2402, 0.469, 0.8361], ["In", 0.5322, 0.3581, 0.665], ["O", 0.6576, 0.3062, 0.6401], ["In", 0.1976, 0.7315, 0.8232], ["O", 0.6695, 0.7802, 0.8622], ["O", 0.2209, 0.9984, 0.6865], ["Ga", 0.9899, 0.3241, 0.66], ["O", 0.246, 0.4039, 0.7487], ["O", 0.0188, 0.9828, 0.6395], ["O", 0.8252, 0.6742, 0.9593], ["O", 0.6301, 0.3126, 0.9572], ["O", 0.1577, 0.8086, 0.964], ["O", 0.2758, 0.4736, 0.9141], ["In", 0.8644, 0.2568, 0.8614], ["Ga", 0.1024, 0.6089, 0.8788], ["In", 0.9617, 0.688, 0.7692], ["O", 0.5016, 0.0101, 0.6402], ["O", 0.8458, 0.9857, 0.8012], ["O", 0.5101, 0.4809, 0.7498], ["O", 0.2224, 0.1466, 0.7454], ["O", 0.6706, 0.8087, 0.6386], ["O", 0.8373, 0.299, 0.6824], ["Ga", 0.9073, 0.0992, 0.9287], ["O", 0.4685, 0.4664, 0.6364], ["Ga", 0.1711, 0.8749, 0.7174], ["O", 0.3387, 0.4044, 0.812], ["In", 0.5309, 0.0852, 0.8247], ["In", 0.1831, 0.1725, 0.6672], ["Ga", 0.0677, 0.4796, 0.7836], ["In", 0.9161, 0.4402, 0.7156], ["Ga", 0.0192, 0.8177, 0.6592], ["O", 0.4219, 0.0738, 0.8633], ["O", 0.7616, 0.5215, 0.7851], ["O", 0.8328, 0.1567, 0.9591], ["O", 0.1318, 0.302, 0.6415], ["Ga", 0.2377, 0.029, 0.775], ["O", 0.0164, 0.8485, 0.7389], ["O", 0.3199, 0.1829, 0.9612], ["Ga", 0.786, 0.5127, 0.882], ["O", 0.9828, 0.9172, 0.8608], ["O", 0.0837, 0.3191, 0.8542], ["O", 0.8641, 0.2173, 0.9046], ["Ga", 0.8047, 0.469, 0.8212], ["O", 0.9928, 0.0034, 0.9603], ["O", 0.1952, 0.8452, 0.6402], ["O", 0.5508, 0.9808, 0.735], ["O", 0.11, 0.4764, 0.6926], ["Ga", 0.6732, 0.1525, 0.6618], ["O", 0.108, 0.4455, 0.9705]]}, "structure_after_r2scan": {"lattice_angstrom": [[9.567, 5.524, 0.0], [-9.567, 5.524, 0.0], [0.0, 0.0, 46.774]], "sites_fractional": [["Ga", 0.9992, 0.4985, 0.5994], ["Ga", 0.167, 0.8323, 0.5995], ["Ga", 0.0038, 0.9999, 0.598], ["Ga", 0.1641, 0.3332, 0.6016], ["Ga", 0.3339, 0.6652, 0.5996], ["Ga", 0.3359, 0.1676, 0.5998], ["Ga", 0.4972, 0.4958, 0.5981], ["Ga", 0.6673, 0.8291, 0.5997], ["Ga", 0.4993, 0.9984, 0.6009], ["Ga", 0.6673, 0.3306, 0.6003], ["Ga", 0.8336, 0.6624, 0.5998], ["Ga", 0.8334, 0.166, 0.5984], ["N", 0.1674, 0.6669, 0.5863], ["N", 0.3334, 0.9991, 0.5867], ["N", 0.17, 0.1696, 0.5867], ["N", 0.3293, 0.4972, 0.586], ["N", 0.5015, 0.8335, 0.5867], ["N", 0.5013, 0.3306, 0.5858], ["N", 0.6668, 0.6631, 0.5858], ["N", 0.8345, 0.9981, 0.5863], ["N", 0.6652, 0.1631, 0.5862], ["N", 0.8324, 0.4957, 0.5858], ["N", 0.0017, 0.8323, 0.5855], ["N", 1.0, 0.3319, 0.5858], ["Ga", 0.1668, 0.6668, 0.5444], ["Ga", 0.3335, 1.0, 0.5446], ["Ga", 0.1677, 0.1681, 0.5446], ["Ga", 0.3321, 0.4993, 0.5444], ["Ga", 0.5002, 0.8337, 0.5447], ["Ga", 0.5005, 0.3329, 0.5443], ["Ga", 0.667, 0.6663, 0.5443], ["Ga", 0.8331, 0.9996, 0.5443], ["Ga", 0.6661, 0.1663, 0.5445], ["Ga", 0.833, 0.4992, 0.5444], ["Ga", 0.0002, 0.8328, 0.5441], ["Ga", 0.0006, 0.3335, 0.5443], ["N", 0.0, 0.5, 0.5307], ["N", 0.1667, 0.8333, 0.5307], ["N", 0.0, 0.0, 0.5307], ["N", 0.1667, 0.3333, 0.5307], ["N", 0.3333, 0.6667, 0.5307], ["N", 0.3333, 0.1667, 0.5307], ["N", 0.5, 0.5, 0.5307], ["N", 0.6667, 0.8333, 0.5307], ["N", 0.5, 0.0, 0.5307], ["N", 0.6667, 0.3333, 0.5307], ["N", 0.8333, 0.6667, 0.5307], ["N", 0.8333, 0.1667, 0.5307], ["Ga", 0.0, 0.5, 0.4888], ["Ga", 0.1667, 0.8333, 0.4888], ["Ga", 0.0, 0.0, 0.4888], ["Ga", 0.1667, 0.3333, 0.4888], ["Ga", 0.3333, 0.6667, 0.4888], ["Ga", 0.3333, 0.1667, 0.4888], ["Ga", 0.5, 0.5, 0.4888], ["Ga", 0.6667, 0.8333, 0.4888], ["Ga", 0.5, 0.0, 0.4888], ["Ga", 0.6667, 0.3333, 0.4888], ["Ga", 0.8333, 0.6667, 0.4888], ["Ga", 0.8333, 0.1667, 0.4888], ["N", 0.1667, 0.6667, 0.4751], ["N", 0.3333, 1.0, 0.4751], ["N", 0.1667, 0.1667, 0.4751], ["N", 0.3333, 0.5, 0.4751], ["N", 0.5, 0.8333, 0.4751], ["N", 0.5, 0.3333, 0.4751], ["N", 0.6667, 0.6667, 0.4751], ["N", 0.8333, 1.0, 0.4751], ["N", 0.6667, 0.1667, 0.4751], ["N", 0.8333, 0.5, 0.4751], ["N", 0.0, 0.8333, 0.4751], ["N", 1.0, 0.3333, 0.4751], ["Ga", 0.1667, 0.6667, 0.4333], ["Ga", 0.3333, 1.0, 0.4333], ["Ga", 0.1667, 0.1667, 0.4333], ["Ga", 0.3333, 0.5, 0.4333], ["Ga", 0.5, 0.8333, 0.4333], ["Ga", 0.5, 0.3333, 0.4333], ["Ga", 0.6667, 0.6667, 0.4333], ["Ga", 0.8333, 1.0, 0.4333], ["Ga", 0.6667, 0.1667, 0.4333], ["Ga", 0.8333, 0.5, 0.4333], ["Ga", 0.0, 0.8333, 0.4333], ["Ga", 1.0, 0.3333, 0.4333], ["N", 0.0, 0.5, 0.4196], ["N", 0.1667, 0.8333, 0.4196], ["N", 0.0, 0.0, 0.4196], ["N", 0.1667, 0.3333, 0.4196], ["N", 0.3333, 0.6667, 0.4196], ["N", 0.3333, 0.1667, 0.4196], ["N", 0.5, 0.5, 0.4196], ["N", 0.6667, 0.8333, 0.4196], ["N", 0.5, 0.0, 0.4196], ["N", 0.6667, 0.3333, 0.4196], ["N", 0.8333, 0.6667, 0.4196], ["N", 0.8333, 0.1667, 0.4196], ["Ga", 0.0, 0.5, 0.3778], ["Ga", 0.1667, 0.8333, 0.3778], ["Ga", 0.0, 0.0, 0.3778], ["Ga", 0.1667, 0.3333, 0.3778], ["Ga", 0.3333, 0.6667, 0.3778], ["Ga", 0.3333, 0.1667, 0.3778], ["Ga", 0.5, 0.5, 0.3778], ["Ga", 0.6667, 0.8333, 0.3778], ["Ga", 0.5, 0.0, 0.3778], ["Ga", 0.6667, 0.3333, 0.3778], ["Ga", 0.8333, 0.6667, 0.3778], ["Ga", 0.8333, 0.1667, 0.3778], ["N", 0.1667, 0.6667, 0.3641], ["N", 0.3333, 1.0, 0.3641], ["N", 0.1667, 0.1667, 0.3641], ["N", 0.3333, 0.5, 0.3641], ["N", 0.5, 0.8333, 0.3641], ["N", 0.5, 0.3333, 0.3641], ["N", 0.6667, 0.6667, 0.3641], ["N", 0.8333, 1.0, 0.3641], ["N", 0.6667, 0.1667, 0.3641], ["N", 0.8333, 0.5, 0.3641], ["N", 0.0, 0.8333, 0.3641], ["N", 1.0, 0.3333, 0.3641], ["H", 0.3333, 1.0, 0.3423], ["H", 0.1667, 0.1667, 0.3423], ["H", 0.3333, 0.5, 0.3423], ["H", 0.5, 0.8333, 0.3423], ["H", 0.6667, 0.6667, 0.3423], ["H", 0.6667, 0.1667, 0.3423], ["H", 0.8333, 0.5, 0.3423], ["H", 0.0, 0.8333, 0.3423], ["H", 1.0, 0.3333, 0.3423], ["Ga", 0.0159, 0.5112, 0.998], ["Ga", 0.1585, 0.8231, 0.002], ["Ga", 0.9991, 0.998, 0.9999], ["Ga", 0.157, 0.3507, 0.0002], ["Ga", 0.337, 0.6761, 0.9994], ["Ga", 0.3272, 0.1698, 0.0011], ["Ga", 0.4984, 0.5011, 0.0016], ["Ga", 0.6635, 0.8351, 0.9994], ["Ga", 0.4976, 0.0042, 0.0008], ["Ga", 0.664, 0.3352, 0.9988], ["Ga", 0.8357, 0.6703, 0.9988], ["Ga", 0.8307, 0.1664, 0.9983], ["N", 0.1743, 0.6669, 0.0165], ["N", 0.3252, 0.0, 0.0129], ["N", 0.1611, 0.1765, 0.0123], ["N", 0.3332, 0.5053, 0.013], ["N", 0.5019, 0.8387, 0.0143], ["N", 0.4986, 0.3337, 0.014], ["N", 0.6663, 0.6688, 0.0135], ["N", 0.8318, 0.0003, 0.0123], ["N", 0.6671, 0.1717, 0.0132], ["N", 0.837, 0.5014, 0.0107], ["N", 0.9965, 0.8336, 0.0152], ["N", 0.9875, 0.3306, 0.0151], ["Ga", 0.1675, 0.6659, 0.0566], ["Ga", 0.332, 0.9994, 0.0552], ["Ga", 0.1651, 0.1682, 0.0548], ["Ga", 0.3328, 0.501, 0.0552], ["Ga", 0.5, 0.8334, 0.0555], ["Ga", 0.5005, 0.3333, 0.0557], ["Ga", 0.6676, 0.6679, 0.0552], ["Ga", 0.833, 0.0003, 0.0546], ["Ga", 0.6678, 0.168, 0.0549], ["Ga", 0.8348, 0.5002, 0.054], ["Ga", 0.9991, 0.833, 0.0559], ["Ga", 0.9978, 0.3327, 0.0557], ["N", 0.0, 0.5, 0.0692], ["N", 0.1667, 0.8333, 0.0692], ["N", 0.0, 0.0, 0.0692], ["N", 0.1667, 0.3333, 0.0692], ["N", 0.3333, 0.6667, 0.0692], ["N", 0.3333, 0.1667, 0.0692], ["N", 0.5, 0.5, 0.0692], ["N", 0.6667, 0.8333, 0.0692], ["N", 0.5, 0.0, 0.0692], ["N", 0.6667, 0.3333, 0.0692], ["N", 0.8333, 0.6667, 0.0692], ["N", 0.8333, 0.1667, 0.0692], ["Ga", 0.0, 0.5, 0.1111], ["Ga", 0.1667, 0.8333, 0.1111], ["Ga", 0.0, 0.0, 0.1111], ["Ga", 0.1667, 0.3333, 0.1111], ["Ga", 0.3333, 0.6667, 0.1111], ["Ga", 0.3333, 0.1667, 0.1111], ["Ga", 0.5, 0.5, 0.1111], ["Ga", 0.6667, 0.8333, 0.1111], ["Ga", 0.5, 0.0, 0.1111], ["Ga", 0.6667, 0.3333, 0.1111], ["Ga", 0.8333, 0.6667, 0.1111], ["Ga", 0.8333, 0.1667, 0.1111], ["N", 0.1667, 0.6667, 0.1247], ["N", 0.3333, 1.0, 0.1247], ["N", 0.1667, 0.1667, 0.1247], ["N", 0.3333, 0.5, 0.1247], ["N", 0.5, 0.8333, 0.1247], ["N", 0.5, 0.3333, 0.1247], ["N", 0.6667, 0.6667, 0.1247], ["N", 0.8333, 1.0, 0.1247], ["N", 0.6667, 0.1667, 0.1247], ["N", 0.8333, 0.5, 0.1247], ["N", 0.0, 0.8333, 0.1247], ["N", 1.0, 0.3333, 0.1247], ["Ga", 0.1667, 0.6667, 0.1666], ["Ga", 0.3333, 1.0, 0.1666], ["Ga", 0.1667, 0.1667, 0.1666], ["Ga", 0.3333, 0.5, 0.1666], ["Ga", 0.5, 0.8333, 0.1666], ["Ga", 0.5, 0.3333, 0.1666], ["Ga", 0.6667, 0.6667, 0.1666], ["Ga", 0.8333, 1.0, 0.1666], ["Ga", 0.6667, 0.1667, 0.1666], ["Ga", 0.8333, 0.5, 0.1666], ["Ga", 0.0, 0.8333, 0.1666], ["Ga", 1.0, 0.3333, 0.1666], ["N", 0.0, 0.5, 0.1803], ["N", 0.1667, 0.8333, 0.1803], ["N", 0.0, 0.0, 0.1803], ["N", 0.1667, 0.3333, 0.1803], ["N", 0.3333, 0.6667, 0.1803], ["N", 0.3333, 0.1667, 0.1803], ["N", 0.5, 0.5, 0.1803], ["N", 0.6667, 0.8333, 0.1803], ["N", 0.5, 0.0, 0.1803], ["N", 0.6667, 0.3333, 0.1803], ["N", 0.8333, 0.6667, 0.1803], ["N", 0.8333, 0.1667, 0.1803], ["Ga", 0.0, 0.5, 0.2221], ["Ga", 0.1667, 0.8333, 0.2221], ["Ga", 0.0, 0.0, 0.2221], ["Ga", 0.1667, 0.3333, 0.2221], ["Ga", 0.3333, 0.6667, 0.2221], ["Ga", 0.3333, 0.1667, 0.2221], ["Ga", 0.5, 0.5, 0.2221], ["Ga", 0.6667, 0.8333, 0.2221], ["Ga", 0.5, 0.0, 0.2221], ["Ga", 0.6667, 0.3333, 0.2221], ["Ga", 0.8333, 0.6667, 0.2221], ["Ga", 0.8333, 0.1667, 0.2221], ["N", 0.1667, 0.6667, 0.2358], ["N", 0.3333, 1.0, 0.2358], ["N", 0.1667, 0.1667, 0.2358], ["N", 0.3333, 0.5, 0.2358], ["N", 0.5, 0.8333, 0.2358], ["N", 0.5, 0.3333, 0.2358], ["N", 0.6667, 0.6667, 0.2358], ["N", 0.8333, 1.0, 0.2358], ["N", 0.6667, 0.1667, 0.2358], ["N", 0.8333, 0.5, 0.2358], ["N", 0.0, 0.8333, 0.2358], ["N", 1.0, 0.3333, 0.2358], ["H", 0.3333, 1.0, 0.2576], ["H", 0.1667, 0.1667, 0.2576], ["H", 0.3333, 0.5, 0.2576], ["H", 0.5, 0.8333, 0.2576], ["H", 0.6667, 0.6667, 0.2576], ["H", 0.6667, 0.1667, 0.2576], ["H", 0.8333, 0.5, 0.2576], ["H", 0.0, 0.8333, 0.2576], ["H", 1.0, 0.3333, 0.2576], ["In", 0.1783, 0.6618, 0.6617], ["O", 0.7582, 0.5899, 0.8461], ["In", 0.6892, 0.2126, 0.9325], ["O", 0.9965, 0.2994, 0.7924], ["In", 0.0107, 0.7715, 0.9364], ["Ga", 0.7619, 0.6912, 0.7059], ["O", 0.0006, 0.1262, 0.6878], ["O", 0.8319, 0.1663, 0.6385], ["O", 0.2357, 0.5897, 0.8027], ["O", 0.3404, 0.1693, 0.6403], ["O", 0.9654, 0.1372, 0.7494], ["O", 0.6471, 0.0167, 0.8506], ["O", 0.7752, 0.2685, 0.7429], ["In", 0.2536, 0.6122, 0.7242], ["O", 0.537, 0.1694, 0.6867], ["O", 0.5123, 0.3784, 0.8418], ["Ga", 0.6481, 0.4636, 0.754], ["O", 0.132, 0.8018, 0.8596], ["O", 0.5552, 0.665, 0.8092], ["Ga", 0.3331, 0.262, 0.8236], ["O", 0.6032, 0.6079, 0.9085], ["Ga", 0.6538, 0.6685, 0.9449], ["O", 0.104, 0.6421, 0.9176], ["Ga", 0.5765, 0.5783, 0.8424], ["O", 0.9886, 0.5736, 0.8051], ["In", 0.6399, 0.874, 0.8203], ["O", 0.6159, 0.0294, 0.7904], ["O", 0.8032, 0.5752, 0.7291], ["In", 0.2043, 0.0001, 0.8737], ["O", 0.4775, 0.7825, 0.9043], ["O", 0.6376, 0.818, 0.9592], ["O", 0.5137, 0.0162, 0.9627], ["In", 0.9845, 0.9586, 0.8178], ["O", 0.8794, 0.7141, 0.8998], ["O", 0.5843, 0.0279, 0.9127], ["O", 0.3941, 0.1571, 0.8023], ["O", 0.2404, 0.193, 0.8582], ["O", 0.7429, 0.2983, 0.829], ["O", 0.7949, 0.9541, 0.9036], ["O", 0.1702, 0.7365, 0.7025], ["O", 0.4375, 0.7142, 0.6969], ["O", 0.7297, 0.8313, 0.7225], ["O", 0.381, 0.8939, 0.8075], ["Ga", 0.1654, 0.0924, 0.9399], ["Ga", 0.3852, 0.3134, 0.7298], ["O", 0.5065, 0.5023, 0.9617], ["O", 0.0906, 0.8636, 0.7962], ["Ga", 0.5891, 0.8748, 0.7119], ["O", 0.1462, 0.1324, 0.7989], ["O", 0.8639, 0.664, 0.6377], ["Ga", 0.1984, 0.5764, 0.9396], ["O", 0.0844, 0.1811, 0.9209], ["In", 0.3998, 0.5658, 0.7786], ["Ga", 0.6276, 0.9359, 0.8861], ["In", 0.8334, 0.9901, 0.6608], ["O", 0.9329, 0.5099, 0.8674], ["Ga", 0.8298, 0.8328, 0.8813], ["In", 0.2086, 0.3155, 0.8885], ["O", 0.3516, 0.7121, 0.9597], ["Ga", 0.4431, 0.6077, 0.8977], ["O", 0.5379, 0.285, 0.739], ["Ga", 0.4957, 0.2853, 0.8768], ["O", 0.3993, 0.5212, 0.8621], ["O", 0.6806, 0.0088, 0.6835], ["O", 0.4061, 0.7366, 0.7554], ["O", 0.2416, 0.6427, 0.856], ["Ga", 0.4405, 0.911, 0.769], ["Ga", 0.602, 0.1713, 0.7245], ["In", 0.9537, 0.9894, 0.7228], ["Ga", 0.1274, 0.2517, 0.7711], ["O", 0.3626, 0.3206, 0.6914], ["O", 0.6163, 0.5709, 0.6848], ["Ga", 0.4792, 0.3433, 0.9429], ["O", 0.0502, 0.5674, 0.7497], ["O", 0.0225, 0.4957, 0.6381], ["In", 0.5029, 0.6501, 0.6608], ["Ga", 0.3702, 0.0419, 0.662], ["O", 0.3414, 0.6679, 0.6391], ["Ga", 0.5063, 0.8728, 0.9415], ["O", 0.3058, 0.9573, 0.7524], ["O", 0.9111, 0.835, 0.686], ["O", 0.6683, 0.3629, 0.8956], ["O", 0.168, 0.9608, 0.9166], ["O", 0.3927, 0.2971, 0.9075], ["In", 0.8133, 0.1393, 0.7743], ["Ga", 0.2423, 0.4931, 0.8373], ["In", 0.5426, 0.3753, 0.6646], ["O", 0.6575, 0.3117, 0.6395], ["In", 0.1899, 0.7464, 0.8218], ["O", 0.6689, 0.7734, 0.859], ["O", 0.2311, 0.0119, 0.688], ["Ga", 0.9952, 0.3403, 0.6601], ["O", 0.209, 0.4373, 0.7537], ["O", 0.0123, 0.9924, 0.638], ["O", 0.8124, 0.6773, 0.9594], ["O", 0.6306, 0.3277, 0.9581], ["O", 0.0859, 0.7153, 0.97], ["O", 0.2698, 0.4943, 0.9145], ["In", 0.8802, 0.2993, 0.8613], ["Ga", 0.1131, 0.6461, 0.8794], ["In", 0.9589, 0.6888, 0.7677], ["O", 0.4969, 0.0153, 0.6408], ["O", 0.8252, 0.9666, 0.7984], ["O", 0.4929, 0.485, 0.7495], ["O", 0.2338, 0.1785, 0.7487], ["O", 0.674, 0.8189, 0.639], ["O", 0.8366, 0.3084, 0.6817], ["Ga", 0.8968, 0.1218, 0.9245], ["O", 0.4724, 0.4773, 0.6366], ["Ga", 0.1924, 0.8965, 0.7195], ["O", 0.2993, 0.3979, 0.809], ["In", 0.5296, 0.1002, 0.8265], ["In", 0.1866, 0.1829, 0.6669], ["Ga", 0.0733, 0.4818, 0.7827], ["In", 0.919, 0.4308, 0.7172], ["Ga", 0.996, 0.8248, 0.6529], ["O", 0.4288, 0.1034, 0.8646], ["O", 0.7543, 0.537, 0.7856], ["O", 0.829, 0.1621, 0.9579], ["O", 0.1319, 0.3092, 0.6413], ["Ga", 0.2417, 0.0487, 0.7778], ["O", 0.0306, 0.8631, 0.7389], ["O", 0.3235, 0.1981, 0.9616], ["Ga", 0.7936, 0.54, 0.8829], ["O", 0.9864, 0.9499, 0.8606], ["O", 0.0879, 0.3455, 0.8565], ["O", 0.8611, 0.2443, 0.9035], ["Ga", 0.8037, 0.4855, 0.8209], ["O", 0.0182, 0.9703, 0.9617], ["O", 0.1698, 0.8373, 0.6411], ["O", 0.5521, 0.991, 0.7344], ["O", 0.1067, 0.4768, 0.6917], ["Ga", 0.6757, 0.1626, 0.6615], ["O", 0.1097, 0.4549, 0.9695]]}, "definitions": "The barrier for holes is the channel's valence edge less the insulator's, and that for electrons is the insulator's conduction edge less the channel's. By our own rule, the glass's valence edge passes over one filled level for every 20 anions, which in oxides usually puts it 0.2 to 0.7 eV under the highest, and with nitrogen can put it further. Its conduction edge passes over up to as many empty levels that are spread over fewer than ten atoms.", "run_times": ["r²SCAN and HSE06 on the channel's crystal (4 atoms): 11 s on 16 vCPUs (Intel Xeon).", "melt, quench and vibrations of the glass with PET-MAD, 6 runs (120 atoms): 1,058 to 2,500 s each on 4 vCPUs (AMD EPYC, Intel Xeon).", "r²SCAN relaxation of the glass in the DFT code, 6 runs (120 atoms): 243 to 666 s each on 16 vCPUs (Intel Xeon).", "levels of the glass in the DFT code, once with HSE06 and twice with dielectric-dependent PBE0, 6 runs (120 atoms): 557 to 1,065 s each on 16 vCPUs (Intel Xeon).", "melt and quench of the insulator on the channel with PET-MAD, 10 runs (302 atoms): 634 to 1,747 s each on 16 vCPUs (AMD EPYC, Intel Xeon).", "r²SCAN relaxation of the stack in the DFT code, 10 runs (392 atoms): 333 to 2,398 s each on 16 vCPUs (Intel Xeon)."]}